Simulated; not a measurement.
{"formula": "CsLiIrF6", "space_group": "P312", "property": "band gap", "method": {"name": "HSE06, without phonons or spin–orbit coupling", "program": "The DFT code (and the DFT code for the ground state's spin–orbit coupling)", "known_error": "In our one test on a magnet of a 4d or 5d metal HSE06's gap was about 2 eV wider than the measured one, and in 44 magnetic insulators of 3d metals it missed by 0.7 eV on average."}, "notes": ["Spin–orbit coupling, which is left out, may change this gap.", "An atomic sphere holds only a third to three quarters of a 4d or 5d ion's spin.", "The remaining notes are on the crystal's structure and ground state.", "The magnetic orders were compared without spin–orbit coupling, which is strong on Ir, and can change which is lowest.", "r²SCAN can choose the wrong magnetic order, or give one to a crystal that really has none."], "caution": "The crystal's structure or ground state is in some doubt; see the notes after the results.", "structure": {"cell": {"a": 5.286, "c": 6.632}, "sites": [["Cs", "1a", 0, 0, 0], ["Li", "1d", "1/3", "2/3", 0.5], ["Ir", "1f", "2/3", "1/3", 0.5], ["F", "6l", 0.3735, 0.0151, 0.6632]], "relaxed_in": "r²SCAN", "starting_structure": "a calculated one from the Alexandria database"}, "values": {"band_gap_eV": 2.19, "gap_type": "direct", "valence_top_at": "M", "conduction_bottom_at": "M", "least_direct_gap_eV": 2.19, "band_gap_with_spin_orbit_eV": null, "sizes_of_the_largest_moments_within_atomic_spheres_μB": {"Ir": 0.54}}, "ground_state": {"method": "r²SCAN", "program": "The DFT code, and the DFT code for spin–orbit coupling, in r²SCAN's locally collinear form", "energy_above_hull_meV_per_atom": 38, "band_gap_eV": 0.58, "band_gap_with_spin_orbit_eV": 0.83, "magnetic_order": "ferromagnetic", "kind_of_order_is_decided_in_this_method": false}, "notes_on_the_results": {"notes": ["Both edges belong to the minority spin.", "HSE06 with spin–orbit coupling isn't set up here for magnets. The change that the coupling makes in r²SCAN would leave a gap of 2.44 eV, but what it does to this partly filled shell there needn't hold in HSE06.", "The remaining notes are on the crystal's structure and ground state.", "The magnetic order is undecided, since the lowest states are too close to rank with confidence.", "A distortion to a lower symmetry strains the crystal by up to 1.9% and shifts atoms by up to 0.07 Å, which is averaged out in the structure that is given.", "Spin–orbit coupling takes the ground state's largest spin moment from 0.52 to 0.03 μB.", "The two runs' gaps are 0.86 eV with the coupling and 0.61 eV without it, and the gap that is given adds that change to the ground state's own. The spins' common axis was held where it started, and another may be lower in energy.", "With spin–orbit coupling, Ir's spin density can point many ways within each atom, and r²SCAN has no unique form for that. The run with it takes the locally collinear form, which follows the spin's direction at each point. The gap and Ir's spin can depend strongly on that choice, and on the code. The projected form, which is the DFT code's default and takes only the spin along one axis, tends to give narrower gaps, and the multicollinear form wider ones. None is known to be the most accurate."]}, "run_times": {"this_property": ["HSE06 single point with band energies (9 atoms, 48 k-points, bands at 3 k-points, spin-polarised): 72 s on 16 vCPUs (Intel Xeon)."]}}